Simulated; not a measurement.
{"material": "amorphous Ta₀.₉Ca₀.₁O₂.₃₅ on GaN", "family": "amorphous insulators on GaN and silicon carbide", "design": {"channel": "GaN", "host": "Ta", "guest": "Ca", "share": 0.1, "nitrogen": 0}, "what": "one cell of amorphous Ta₀.₉Ca₀.₁O₂.₃₅", "formula": "Ca3Ta26O68", "method": "Quenched from the melt with the learned potential PET-MAD, which also gave the vibrations, and relaxed with its cell in r²SCAN (our DFT code). The gap with vibrations is from one snapshot, so its difference from the gap at rest is noisy. A gap is at Γ. It passes over one filled level for every 20 anions, and up to as many empty ones that are spread over fewer than ten atoms. The optical permittivity is from r²SCAN in VASP.", "check_against_measurements": {"summary": "Barriers for holes were compared with 18 photoemission values from three groups, mostly of simple oxides on GaN. A change of insulator within one group's values was 0.63 eV off, against 1.03 eV for predicting no change, but among the metal oxides alone it was hardly better than predicting no change. Barriers for electrons failed the same check (1.6 eV off, no better than no change), and oxynitrides, the interface's own dipole and the other properties are unchecked.", "properties": {"barrier for holes": {"bar": "missed, with an error in a change of 0.63 eV, where 0.5 was allowed and predicting no change gives 1.03", "least_change_taken_as_resolved": "0.65 eV"}}, "failed": {"barrier for electrons": "an error in a change of 1.63 eV, against a bar of 0.50 and 1.60 for predicting no change"}}, "known_limit": "Against 12 measured cases on GaN and SiC, ten of this method's conduction edges were within about 0.8 eV, as often high as low. MgO's was about 3 eV too low, and that of an oxide of Al and Ti 1.5 eV too high. So a change in the barrier for electrons between insulators was no better than predicting none.", "caveats": ["By our own rule, a cell is partly crystallised if its cations' strongest Bragg peak is over half a perfect crystal's. Glassy ones have 0.15 to 0.4 of it, and some lie between.", "The hybrid's gaps of these glasses can miss those of real films by about 2 eV either way. Silica's is 9.9 eV against a measured 8.9 (Afanas'ev and Stesmans, 2000), and MgO's barriers on GaN are 2.3 eV for holes and 0.1 for electrons, against a measured 1.2 and 2.8 (Supardan and colleagues, 2019)."], "quench_ps": 13.8, "partly_crystallised": false, "density_g_cm3": 6.003, "optical_permittivity_zz": 3.44, "gap_ev": {"r2scan": 3.977, "hse06": 5.059, "dielectric_dependent_pbe0": 6.21, "dielectric_dependent_pbe0_with_vibrations": 6.111}, "cations": {"Ca": {"anions_around": 6.333, "median_bond_angstrom": 2.377}, "Ta": {"anions_around": 5.462, "median_bond_angstrom": 1.945}}, "largest_force_left_ev_angstrom": 0.056, "structure_from_learned_potential": {"lattice_angstrom": [[11.715, 0.0, 0.0], [0.0, 11.715, 0.0], [0.0, 0.0, 11.715]], "sites_fractional": [["O", 0.4653, 0.9362, 0.9016], ["Ta", 0.2949, 0.1991, 0.8599], ["O", 0.2134, 0.4676, 0.5374], ["O", 0.374, 0.4416, 0.356], ["Ta", 0.303, 0.6148, 0.5499], ["O", 0.6173, 0.6584, 0.0286], ["O", 0.3155, 0.1985, 0.518], ["Ta", 0.5143, 0.6546, 0.1536], ["O", 0.4036, 0.7237, 0.4822], ["O", 0.3465, 0.1093, 0.9806], ["Ta", 0.9244, 0.1697, 0.0803], ["O", 0.596, 0.4183, 0.4812], ["O", 0.4159, 0.9181, 0.6116], ["O", 0.2547, 0.6946, 0.6693], ["O", 0.3244, 0.5111, 0.8698], ["Ta", 0.4143, 0.4174, 0.7703], ["Ta", 0.5862, 0.688, 0.865], ["Ta", 0.8211, 0.8367, 0.4801], ["O", 0.6484, 0.0714, 0.2516], ["Ta", 0.9984, 0.2244, 0.7843], ["O", 0.7827, 0.8177, 0.1333], ["O", 0.4427, 0.5249, 0.0783], ["O", 0.8734, 0.0195, 0.0622], ["Ca", 0.1987, 0.4628, 0.2852], ["O", 0.0348, 0.3717, 0.8361], ["O", 0.6473, 0.9632, 0.0507], ["O", 0.9862, 0.5704, 0.554], ["O", 0.4495, 0.0435, 0.4233], ["O", 0.8577, 0.9624, 0.8419], ["O", 0.2045, 0.5083, 0.0835], ["O", 0.6385, 0.3756, 0.2193], ["O", 0.9348, 0.7862, 0.972], ["Ta", 0.6117, 0.5151, 0.6427], ["O", 0.5666, 0.1834, 0.0447], ["O", 0.3422, 0.1012, 0.7345], ["O", 0.7787, 0.9035, 0.34], ["O", 0.5639, 0.8042, 0.2318], ["O", 0.063, 0.26, 0.6134], ["O", 0.4334, 0.2924, 0.8668], ["O", 0.6572, 0.8634, 0.5225], ["Ta", 0.3171, 0.6048, 0.0059], ["Ta", 0.4889, 0.0323, 0.0171], ["Ca", 0.6938, 0.2651, 0.5889], ["O", 0.0501, 0.1016, 0.4366], ["O", 0.4997, 0.2376, 0.2928], ["O", 0.7965, 0.2268, 0.1497], ["O", 0.8651, 0.2156, 0.683], ["O", 0.1967, 0.7088, 0.9333], ["Ta", 0.0993, 0.4121, 0.9873], ["Ta", 0.6346, 0.2195, 0.1835], ["O", 0.1925, 0.6516, 0.4231], ["O", 0.0224, 0.5587, 0.9697], ["O", 0.2428, 0.0306, 0.3286], ["O", 0.8696, 0.7933, 0.6497], ["O", 0.042, 0.131, 0.1889], ["O", 0.4339, 0.0056, 0.1687], ["O", 0.1427, 0.3006, 0.3949], ["Ta", 0.8525, 0.6162, 0.6446], ["Ta", 0.9343, 0.1371, 0.5441], ["O", 0.2235, 0.3183, 0.9557], ["O", 0.5527, 0.5724, 0.2857], ["O", 0.0201, 0.5548, 0.3006], ["Ca", 0.3342, 0.8287, 0.7948], ["O", 0.1378, 0.1589, 0.8354], ["O", 0.5564, 0.3648, 0.6908], ["O", 0.0657, 0.8354, 0.7826], ["O", 0.5591, 0.1313, 0.6154], ["Ta", 0.9478, 0.9219, 0.7226], ["O", 0.8766, 0.9796, 0.56], ["O", 0.5446, 0.5361, 0.8057], ["O", 0.0114, 0.324, 0.0813], ["O", 0.7105, 0.6335, 0.7388], ["O", 0.9714, 0.7975, 0.4157], ["O", 0.4174, 0.5186, 0.6248], ["Ta", 0.5233, 0.7933, 0.5706], ["O", 0.5224, 0.7677, 0.7289], ["Ta", 0.0382, 0.6969, 0.8914], ["O", 0.4318, 0.7029, 0.913], ["Ta", 0.0338, 0.6467, 0.4212], ["O", 0.9569, 0.6264, 0.769], ["O", 0.2834, 0.3291, 0.7082], ["O", 0.5891, 0.6429, 0.5502], ["O", 0.7003, 0.8067, 0.888], ["Ta", 0.8012, 0.8839, 0.9856], ["Ta", 0.6773, 0.9107, 0.2146], ["Ta", 0.3892, 0.1024, 0.2911], ["Ta", 0.1416, 0.1542, 0.3118], ["O", 0.0178, 0.0625, 0.6924], ["Ta", 0.5268, 0.4195, 0.3399], ["O", 0.77, 0.4704, 0.6201], ["O", 0.8228, 0.197, 0.4592], ["O", 0.9166, 0.1897, 0.9192], ["O", 0.3658, 0.7146, 0.1292], ["Ta", 0.4192, 0.0806, 0.5894], ["O", 0.2794, 0.2196, 0.2434], ["Ta", 0.2038, 0.3116, 0.5542], ["O", 0.8011, 0.6767, 0.4933]]}, "structure_after_r2scan": {"lattice_angstrom": [[11.523, 0.177, -0.225], [0.177, 12.03, -0.443], [-0.225, -0.443, 11.824]], "sites_fractional": [["O", 0.4348, 0.9321, 0.9103], ["Ta", 0.3144, 0.2187, 0.8529], ["O", 0.2207, 0.4534, 0.5204], ["O", 0.376, 0.4586, 0.3252], ["Ta", 0.2748, 0.6129, 0.5619], ["O", 0.6366, 0.6514, 0.0257], ["O", 0.3179, 0.2029, 0.5193], ["Ta", 0.5278, 0.6568, 0.1477], ["O", 0.3687, 0.7272, 0.5164], ["O", 0.3609, 0.1367, 0.9739], ["Ta", 0.9355, 0.1725, 0.0759], ["O", 0.5922, 0.4237, 0.4693], ["O", 0.4419, 0.9356, 0.5872], ["O", 0.2199, 0.6744, 0.6908], ["O", 0.3273, 0.5249, 0.8692], ["Ta", 0.4172, 0.4299, 0.7664], ["Ta", 0.5851, 0.6878, 0.8742], ["Ta", 0.8131, 0.8256, 0.4836], ["O", 0.6633, 0.0849, 0.2431], ["Ta", 0.0066, 0.2188, 0.782], ["O", 0.7993, 0.8489, 0.1406], ["O", 0.4574, 0.5256, 0.0691], ["O", 0.8733, 0.031, 0.0502], ["Ca", 0.1862, 0.4333, 0.2984], ["O", 0.0228, 0.3667, 0.8428], ["O", 0.6451, 0.9649, 0.0442], ["O", 0.9797, 0.5442, 0.5583], ["O", 0.4727, 0.0774, 0.4153], ["O", 0.8496, 0.9501, 0.8383], ["O", 0.207, 0.51, 0.0915], ["O", 0.64, 0.3809, 0.2066], ["O", 0.9311, 0.7879, 0.9777], ["Ta", 0.6009, 0.5221, 0.6318], ["O", 0.5792, 0.1796, 0.0356], ["O", 0.373, 0.1266, 0.7268], ["O", 0.746, 0.902, 0.36], ["O", 0.568, 0.8129, 0.2074], ["O", 0.0663, 0.2417, 0.6161], ["O", 0.4468, 0.3159, 0.8634], ["O", 0.659, 0.8346, 0.5455], ["Ta", 0.3151, 0.5974, 0.0209], ["Ta", 0.487, 0.0349, 0.0135], ["Ca", 0.7031, 0.2749, 0.5835], ["O", 0.0537, 0.0818, 0.4363], ["O", 0.5038, 0.2527, 0.2773], ["O", 0.8077, 0.2376, 0.1445], ["O", 0.8686, 0.2065, 0.681], ["O", 0.1954, 0.7054, 0.95], ["Ta", 0.0962, 0.4146, 0.9904], ["Ta", 0.6443, 0.2247, 0.1742], ["O", 0.1528, 0.6446, 0.4464], ["O", 0.0225, 0.5613, 0.9721], ["O", 0.261, 0.037, 0.3227], ["O", 0.8843, 0.7821, 0.6423], ["O", 0.049, 0.1254, 0.1862], ["O", 0.4351, 0.0232, 0.1618], ["O", 0.1212, 0.2858, 0.4055], ["Ta", 0.8504, 0.6084, 0.6424], ["Ta", 0.9377, 0.1163, 0.5467], ["O", 0.2293, 0.3355, 0.9473], ["O", 0.5665, 0.5845, 0.2789], ["O", 0.001, 0.5242, 0.3041], ["Ca", 0.3058, 0.8022, 0.8253], ["O", 0.1597, 0.1689, 0.8171], ["O", 0.5511, 0.374, 0.6747], ["O", 0.0671, 0.8321, 0.8021], ["O", 0.5866, 0.1355, 0.6173], ["Ta", 0.9513, 0.9125, 0.7274], ["O", 0.8806, 0.9634, 0.5608], ["O", 0.5507, 0.5412, 0.8021], ["O", 0.0248, 0.3232, 0.0834], ["O", 0.7019, 0.6419, 0.7237], ["O", 0.9458, 0.777, 0.3957], ["O", 0.4079, 0.5283, 0.6288], ["Ta", 0.5112, 0.7858, 0.5858], ["O", 0.4984, 0.7653, 0.7377], ["Ta", 0.0349, 0.6939, 0.8998], ["O", 0.4383, 0.7069, 0.9338], ["Ta", 0.9919, 0.6234, 0.423], ["O", 0.9518, 0.6252, 0.7733], ["O", 0.2802, 0.3429, 0.7095], ["O", 0.5705, 0.6367, 0.5358], ["O", 0.6944, 0.8072, 0.8906], ["Ta", 0.7986, 0.8934, 0.9847], ["Ta", 0.6784, 0.9224, 0.2166], ["Ta", 0.3969, 0.1246, 0.2877], ["Ta", 0.1394, 0.1427, 0.3212], ["O", 0.0183, 0.0489, 0.7021], ["Ta", 0.5311, 0.4352, 0.3233], ["O", 0.7639, 0.469, 0.6171], ["O", 0.8255, 0.1755, 0.4613], ["O", 0.9398, 0.178, 0.9165], ["O", 0.3681, 0.706, 0.141], ["Ta", 0.444, 0.0918, 0.5827], ["O", 0.27, 0.229, 0.2618], ["Ta", 0.2009, 0.3074, 0.5587], ["O", 0.8108, 0.6584, 0.4861]]}, "run_times": ["r²SCAN and HSE06 on the channel's crystal in our DFT code (4 atoms): 11 s on 16 vCPUs (Intel Xeon).", "melt, quench and vibrations of the glass with PET-MAD, 6 runs (97 atoms): 1,862 to 2,019 s each on 4 vCPUs (AMD EPYC).", "r²SCAN relaxation of the glass in our DFT code, 6 runs (97 atoms): 222 to 972 s each on 16 vCPUs (Intel Xeon).", "levels of the glass in our DFT code, once with HSE06 and twice with dielectric-dependent PBE0, 6 runs (97 atoms): 283 to 725 s each on 16 vCPUs (Intel Xeon).", "melt and quench of the insulator on the channel with PET-MAD, 10 runs (281 atoms): 801 to 2,322 s each on 16 vCPUs (AMD EPYC, Intel Xeon).", "r²SCAN relaxation of the stack in our DFT code, 10 runs (371 atoms): 545 to 1,282 s each on 16 vCPUs (Intel Xeon)."]}